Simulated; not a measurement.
{"title": "La dissolved in TiAl₃", "series": ["Guests in TiAl₃, on the Al site", "Guests in TiAl₃, on the Ti site", "La in intermetallic compounds, on a host atom's site"], "method": "Plane-wave PAW DFT in our DFT code, in a neutral periodic cell of the ideal crystal, of fixed size, at 0 K, with no zero-point energy or spin–orbit coupling. The learned potential PET-MAD-S 1.6 proposed starting structures, and gives none of the values. r²SCAN relaxed them with quicker settings: a 2×2×2 k-mesh, a smearing of 0.2 eV, coarser grids, larger cores for a host's late metals, and plane waves that fade out around 390 eV. r²SCAN's energies are single points at those structures, on a 6×6×5 mesh (interpolated from a coarser one) with that cutoff at 390 eV and a search for lower electronic and magnetic states, and are extrapolated from a smearing of 0.1 eV to none. PBEsol, RPBE and optB86b-vdW gave single points on the coarse mesh, with spin only where r²SCAN has moments and with those structures stretched to each one's own lattice, and take r²SCAN's correction for the mesh.", "definitions": "A solution energy is that of putting one guest atom in the crystal, and is positive where that costs energy. The guest comes from double hexagonal close-packed La. A removed host atom goes to a reservoir at either of two limits. Each is where the host meets that pure element (hexagonal close-packed Ti; face-centred cubic Al) or, if that comes first, where the other element's vacancies cost nothing. Each method has its own limits, which are named as in r²SCAN. These are outer bounds, which ignore antisites, the host's other compounds and any that the guest would form. A relaxation volume is by how much the defect would swell the crystal at a fixed shape (which the bulk modulus also assumes), from the cell's pressure. The strain energy is roughly what that swelling would take off the solution energy, and hasn't been taken off. A route's highest saddle includes the making of any vacancy, and so is its activation energy in equilibrium, along its easiest direction. Routes and sites that aren't listed aren't compared, and may be lower.", "known_errors": "These solution energies haven't been checked against measurements. In compounds, activation energies were on average 51% off the measured ones, and 9 of 10 were too high. That misses our mark for the values. In tests, a final mesh 1.6 times as dense moved 9 solution energies by 0.03 eV on average (0.9% of their size, and 0.06 eV at most). Cells of twice the size moved 15 solution energies by 0.05 eV on average (1.4% of their size, and 0.19 eV at most). VASP in our DFT code's place moved 9 solution energies by 0.01 eV on average (0.3% of their size, and 0.03 eV at most).", "host": {"name": "TiAl₃", "structure": "TiAl₃ type", "space_group": "I4/mmm (139)", "r²SCAN lattice constants, Å": [3.825, 3.825, 8.56], "r²SCAN bulk modulus, GPa": 115, "supercell": "108 sites, at least 11.48 Å from their images", "formation energy, eV per atom": {"r²SCAN": -0.44, "PBEsol": -0.4, "RPBE": -0.39, "optB86b-vdW": -0.4}, "r²SCAN mean Bader charges, e": {"Ti": 0.9, "Al": -0.3}, "r²SCAN chemical potentials, in eV from the pure elements'": {"Ti-rich": {"Ti": 0.0, "Al": -0.58}, "Al-rich": {"Ti": -1.74, "Al": 0.0}}}, "sites": {"on the Ti site": {"solution energy, eV": {"against pure Ti": {"r²SCAN": 2.89, "PBEsol": 2.47, "RPBE": 2.39, "optB86b-vdW": 2.44}, "Ti-rich": {"r²SCAN": 2.89, "PBEsol": 2.47, "RPBE": 2.39, "optB86b-vdW": 2.44}, "Al-rich": {"r²SCAN": 1.15, "PBEsol": 0.85, "RPBE": 0.84, "optB86b-vdW": 0.83}}, "agreement": "r²SCAN, PBEsol, RPBE and optB86b-vdW put its value against pure Ti from 2.39 to 2.89 eV, a spread of 17% of r²SCAN's value.", "in r²SCAN": {"guest's nearest atoms' distances, Å": {"Al": [2.85, 2.85, 2.85, 2.86, 2.99, 2.99, 3.0, 3.0, 3.0, 3.0, 3.0, 3.0]}, "guest's Bader charge, e": 0.45, "guest's Bader volume, Å³": 21.3, "guest's moment, μB": 0.0, "relaxation volume, Å³": 24.1, "those distances in the perfect crystal, Å": {"Al": [2.71, 2.71, 2.71, 2.71, 2.87, 2.87, 2.87, 2.87, 2.87, 2.87, 2.87, 2.87]}, "guest's distance from the site, Å": 0.0, "largest move of a host atom, Å": 0.15, "strain energy of the fixed cell, eV": 0.12, "atoms around the guest (x y z from it, Å)": "Al 2.02 -2.02 0.00; Al -2.02 -2.02 0.00; Al -2.02 2.02 0.00; Al 2.02 2.02 0.00; Al 0.00 -2.02 -2.21; Al 0.00 2.02 -2.21; Al 2.02 0.00 -2.21; Al -2.03 0.00 -2.21; Al 0.00 -2.02 2.21; Al 2.02 0.00 2.21; Al 0.00 2.02 2.21; Al -2.02 0.00 2.21"}}, "on the Al site": {"solution energy, eV": {"against pure Al": {"r²SCAN": 2.54, "PBEsol": 2.2, "RPBE": 2.29, "optB86b-vdW": 2.2}, "Ti-rich": {"r²SCAN": 1.96, "PBEsol": 1.66, "RPBE": 1.77, "optB86b-vdW": 1.66}, "Al-rich": {"r²SCAN": 2.54, "PBEsol": 2.2, "RPBE": 2.29, "optB86b-vdW": 2.2}}, "agreement": "r²SCAN, PBEsol, RPBE and optB86b-vdW put its value against pure Al from 2.20 to 2.54 eV, a spread of 13% of r²SCAN's value.", "in r²SCAN": {"guest's nearest atoms' distances, Å": {"Ti": [2.86, 2.86, 2.86, 2.86], "Al": [2.99, 2.99, 2.99, 2.99, 2.99, 2.99, 3.0, 3.0]}, "guest's Bader charge, e": 0.33, "guest's Bader volume, Å³": 21.7, "guest's moment, μB": 0.31, "relaxation volume, Å³": 19.1, "those distances in the perfect crystal, Å": {"Ti": [2.71, 2.71, 2.71, 2.71], "Al": [2.87, 2.87, 2.87, 2.87, 2.87, 2.87, 2.87, 2.87]}, "guest's distance from the site, Å": 0.0, "largest move of a host atom, Å": 0.16, "strain energy of the fixed cell, eV": 0.08, "atoms around the guest (x y z from it, Å)": "Ti -2.02 -2.02 0.00; Ti -2.02 2.02 0.00; Ti 2.02 -2.02 0.00; Ti 2.03 2.02 0.00; Al -2.00 0.00 2.23; Al -2.00 0.00 -2.23; Al 0.00 2.00 2.23; Al 0.00 -2.00 2.23; Al 0.00 2.00 -2.23; Al 0.00 -2.00 -2.23; Al 2.00 0.00 2.23; Al 2.00 0.00 -2.23", "each Wyckoff site's energy over the lowest, with the quicker settings, eV": [["2b", 0.0], ["4d", 0.75]]}}}, "compared": {"Ti-rich": {"lowest of these sites": {"r²SCAN": "Al site", "PBEsol": "Al site", "RPBE": "Al site", "optB86b-vdW": "Al site"}, "each route's highest saddle over the guest on its lowest site, eV": {"by Al vacancies": {"r²SCAN": 2.76, "PBEsol": 2.7, "RPBE": 2.51, "optB86b-vdW": 2.56}}}, "Al-rich": {"lowest of these sites": {"r²SCAN": "Ti site", "PBEsol": "Ti site", "RPBE": "Ti site", "optB86b-vdW": "Ti site"}, "each route's highest saddle over the guest on its lowest site, eV": {"by Al vacancies": {"r²SCAN": 4.74, "PBEsol": 4.59, "RPBE": 4.48, "optB86b-vdW": 4.47}}}}, "run_times": ["r²SCAN relaxation of the perfect supercell, in our DFT code (108 atoms): 36 s on 16 vCPUs (AMD EPYC).", "r²SCAN single points at the full cutoff, on the fine mesh with a search for lower electronic states, and on the coarse mesh, in our DFT code, 3 runs (108 atoms): 437 to 1,866 s each on 16 vCPUs (AMD EPYC, Intel Xeon 6975P-C).", "single points in PBEsol, RPBE, optB86b-vdW, in our DFT code, 3 runs (108 atoms): 72 to 498 s each on 8 vCPUs (AMD EPYC, Intel Xeon).", "relaxations of a reference crystal or molecule in each functional, in our DFT code, 8 runs (1 to 4 atoms): 5 to 43 s each on 8 vCPUs (AMD EPYC, Intel Xeon).", "a search for single sites' forms with the learned potential PET-MAD-S 1.6, which only proposes structures, 2 runs (108 atoms): 60 to 107 s each on 4 vCPUs (Intel Xeon).", "r²SCAN relaxations of one site, in our DFT code, 2 runs (108 atoms): 45 to 231 s each on 8 vCPUs (Intel Xeon)."]}